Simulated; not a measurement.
{"material": "amorphous Si oxynitride with 56% N", "nominal_atomic_percent": {"N": 34.15, "O": 26.83, "Si": 39.02}, "how_its_cells_were_made": "The learned potential PET-MAD-S 1.6 cooled 6 melts of about 100 atoms (starting temperature 3900 to 4200 K) at 87 to 92 K/ps, with its pressure corrected to DFT's, to 45% of their starting temperature, and then to 300 K in a few ps. VASP, in r²SCAN+rVV10 without spin, then relaxed each glass's atoms and volume at 0 K. Springs kept the hot anions from pairing. So fast a quench leaves more disorder than a real glass has, and the composition may really crystallise or unmix.", "cell": "Number 5 of 6. One cell's values scatter about the glass's.", "atoms_in_the_cell": {"N": 34, "O": 27, "Si": 39}, "structure": {"method": "A learned potential's quench, last relaxed in r²SCAN+rVV10 by our DFT code.", "cubic_cell_side_angstrom": 10.495, "positions_angstrom": {"N": [[6.82, 4.75, 5.44], [0.62, 3.21, 5.79], [5.93, 2.03, 5.72], [5.76, 4.64, 10.47], [9.51, 5.53, 6.34], [0.36, 7.85, 7.32], [7.16, 0.73, 2.32], [4.26, 5.89, 5.3], [2.76, 8.81, 8.45], [1.58, 1.82, 7.86], [0.07, 10.35, 9.19], [7.85, 8.26, 1.96], [5.32, 1.93, 0.45], [5.12, 4.42, 2.85], [2.13, 1.57, 4.98], [4.35, 10.45, 4.64], [4.82, 9.82, 1.96], [3.81, 0.72, 7.14], [6.48, 8.7, 4.35], [3.28, 3.6, 6.48], [2.79, 8.39, 5.74], [9.64, 0.07, 2.23], [0.06, 9.37, 4.59], [2.07, 10.34, 2.79], [8.45, 2.96, 6.62], [3.0, 8.43, 0.9], [6.7, 3.07, 8.32], [4.05, 7.85, 3.35], [2.4, 4.04, 3.6], [7.27, 7.26, 6.72], [4.13, 1.78, 2.84], [3.95, 2.83, 9.09], [5.43, 9.46, 6.79], [9.6, 2.6, 9.13]], "O": [[3.82, 6.5, 9.74], [8.37, 8.74, 8.63], [6.35, 6.34, 3.35], [2.65, 6.16, 7.53], [5.38, 6.78, 1.19], [2.89, 0.72, 0.3], [7.72, 5.04, 1.78], [1.19, 2.72, 10.2], [9.97, 4.65, 0.53], [6.35, 7.08, 9.27], [0.45, 4.96, 8.55], [8.49, 6.89, 4.39], [5.06, 5.24, 7.88], [8.05, 0.73, 8.26], [8.13, 9.68, 6.04], [9.05, 2.87, 2.34], [10.0, 0.84, 6.45], [1.72, 6.54, 4.28], [8.87, 6.32, 8.75], [3.15, 3.47, 1.1], [1.37, 10.03, 6.78], [1.3, 7.18, 9.87], [10.28, 5.05, 3.04], [0.53, 8.33, 1.87], [1.87, 6.04, 1.72], [8.1, 10.28, 0.1], [8.8, 1.21, 4.4]], "Si": [[2.66, 7.14, 8.85], [3.07, 10.05, 1.42], [7.66, 7.34, 8.38], [3.24, 7.14, 4.67], [9.21, 4.43, 1.94], [6.07, 5.27, 1.61], [3.23, 2.25, 7.67], [0.44, 9.66, 2.87], [6.76, 3.25, 6.43], [10.18, 6.26, 7.78], [1.39, 5.38, 3.14], [3.81, 5.19, 6.84], [0.06, 3.89, 9.75], [3.73, 3.45, 2.61], [8.22, 2.32, 8.2], [5.14, 0.65, 6.07], [8.67, 1.38, 2.82], [2.19, 3.29, 5.14], [6.77, 8.76, 6.04], [7.99, 6.08, 5.71], [1.08, 8.65, 5.83], [0.53, 1.58, 9.14], [3.58, 2.22, 0.14], [1.06, 9.25, 8.24], [5.55, 1.06, 1.9], [5.57, 5.26, 4.33], [3.65, 9.46, 7.05], [8.14, 9.83, 1.64], [1.0, 1.43, 6.29], [9.29, 10.46, 5.3], [5.28, 5.87, 9.4], [1.59, 7.47, 0.99], [3.1, 0.79, 3.85], [8.79, 10.15, 9.18], [5.62, 3.09, 9.64], [5.01, 9.24, 3.73], [4.42, 7.94, 1.69], [7.42, 7.62, 3.39], [9.73, 3.89, 6.22]]}}, "density": {"method": "The volume that VASP's r²SCAN+rVV10 gave after the learned potential's quench.", "known_error": "It was 4% from the measured density (root mean square) in 45 oxide glasses and dense films.", "g_per_cm3": 2.88}, "thermal_conductivity": {"method": "Calculated by the harmonic theory of Allen and Feldman, in r²SCAN+rVV10 without spin, by our plane-wave PAW DFT code. That relaxed the cell's atoms again at its volume, to 0.003 eV/Å, and found its force constants by perturbation theory, at 500 eV and Γ. They were interpolated to 4×4×4 wavevectors, with the long-ranged forces of the Born charges. A mode's diffusivity sums its couplings to the others by the heat flux, and we gave that sum's delta function a Gaussian's standard deviation of 1.7 meV, which is four spacings of the lower half of the modes. The modes have Bose–Einstein statistics, and the structure is frozen at every temperature. Anharmonicity, the long free paths of sound waves, any electrons' heat and a film's interfaces are left out.", "known_error": "It usually reads low, and it failed its check on films. For about 55 bulk oxide glasses at room temperature, it gave a median 0.8 of the measured value, and 0.65 to 1.1 for eight in ten. About a quarter of those were measured as diffusivities, which we multiplied by our own heat capacities. For 19 oxide and nitride films the median was 0.8 too, but that range was 0.5 to 1.6, and it predicted the changes between one laboratory's films no better than assuming none. In–Zn and In–Ga–Zn oxides read 0.45 to 0.75, and no oxide of Hf or Zr could be checked. Other temperatures are nearly unchecked, and the cold values can be much lower still, as Si₃N₄'s was at 100 K.", "cautions": ["Some of these results are doubtful; see the notes after them."], "at_300_k_w_per_m_k": 1.24, "along_x_y_and_z_at_300_k_w_per_m_k": [1.21, 1.33, 1.17], "by_temperature_w_per_m_k": {"100 K": 0.478, "150 K": 0.751, "200 K": 0.961, "250 K": 1.12, "300 K": 1.24, "400 K": 1.4, "500 K": 1.5, "600 K": 1.57}, "notes_on_the_results": {"cautions": ["In this cell, halving or doubling the Gaussian changes the value at 100 K by 14%."]}}, "dielectric_response": {"method": "Perturbation theory in r²SCAN+rVV10 by our DFT code, on a shifted 2×2×2 mesh, with the ions' part from the harmonic modes at Γ. One soft mode can dominate that part in a cell.", "known_error": "These weren't themselves checked against measurements. In 356 oxide cells both constants were a median 2% above those of a method in VASP, whose static constant erred by about 25% against measured oxides. That one was 1.6 to 1.8 times too high for five of nine films with much La or Zr, and only 0.4 to 0.6 of the four highest measured constants, those of Nb₂O₅, SrTa₂O₆, LaLuO₃ and a bismuth borate.", "electronic_dielectric_constant": 3.34, "static_dielectric_constant": 7.12, "mean_born_charges_e": {"N": -2.27, "O": -1.9, "Si": 3.29}}, "run_times": ["r²SCAN+rVV10 relaxation, perturbation theory with a field and Allen–Feldman sums in our DFT code (100 atoms): 407 s on 16 vCPUs (AMD EPYC)."]}